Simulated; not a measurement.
{"material": "A free film of β (C2/m) Ga2O3 with (001) faces, 6 layers of cations thick, in a 2×1 cell, at its crystal's own lattice, with 1 × (O replaced by 2 F) on each face of the cell", "series": ["A free film of β (C2/m) Ga2O3 with (001) faces, 6 layers of cations thick, in a 2×1 cell, at its crystal's own lattice, with both faces ended alike. What changes is the ending.", "A free film of β (C2/m) Ga2O3 with (001) faces, 6 layers of cations thick, in a 2×1 cell, at its crystal's own lattice, with n × (O replaced by 2 F) on each face of the cell. What changes is the number n."], "method": "Plane-wave PAW DFT in VASP 6.6.1, with static nuclei and a 600 eV cutoff, on a neutral periodic film of Ga24O34F4 with 14 Å of vacuum and a dipole correction. It was cut from the crystal's r²SCAN+rVV10 structure (indexed on a cell of 12.246, 3.042 and 5.813 Å at 90.0°, 103.8° and 90.0°), with a face of 6.084 × 6.309 Å at 76.0°. Energies are on a 3×3 k-mesh. Levels are on a 3×4 one with Γ, which can miss a band's edge, and so are HSE06's energies, as differences from r²SCAN+rVV10's. One-shot HSE06 is HSE06's energy and levels on r²SCAN+rVV10's orbitals, without self-consistency. There is no vibrational energy, substrate or electrode. The learned potential PET-MAD, with an electrostatic term of ours, relaxed 590 arrangements of a face on 2 cuts of the crystal, with the inside held, and then 42 whole films. It also relaxed 1 start made from the forms that like films take at another thickness or strain, in a smaller cell or in a like compound. With steps from PET-MAD, r²SCAN+rVV10 relaxed 3 structures, and this is the lowest that keeps the phase. The others ended +0.06 and +0.90 eV from it. No larger cell was searched, and no other phase unless this film or a like one fell into it. Its cations were cut only as they can be in the face's smallest cell. Every atom was free, with no symmetry. The other functionals' values are single points on that structure and on its crystal's. By our own marks, a film keeps its phase if at most a twentieth of its middle layers' bonds break, as few are new, and as vectors they lie within 0.35 Å of the crystal's on average. A bond that moves by over 1.2 Å counts as broken.", "known_errors": ["We have no measured energy for this sort of ending.", "The crystals' ionisation energies in HSE06, one-shot or self-consistent, against 9 from photoemission on oxides and GaN: 7% off on average (our mark is 10%), and 3 are too large in size; the changes between them are 71% off (mark 50%), and 24 of 27 go the right way. This missed our marks.", "A search with twice the effort, from another seed, found a lower form, by over 0.02 J/m², in 3 of 34 films with an ending or moved ions that keep their phase. The largest gain was 0.09 J/m², or 8% of their mean surface energy.", "The records give the forms so found, but a film with no such start may have missed as much.", "In PBEsol, Quantum ESPRESSO's energies for each area differ from VASP's by 1.1% on average, in 82 of our bare films.", "On average over the 11 of our bare Ga2O3 films that had both, one-shot HSE06 differs from self-consistent HSE06 by 0.3% in the energy for each area, +0.09 eV (+1.2%) in the ionisation energy and +0.02 eV (+0.5%) in the gap."], "thickness_at_the_crystal's_density_nm": 1.69, "r²SCAN+rVV10_phase": "Of the 56 bonds that its middle has as cut, it has broken 0, and it has made 0 new. As vectors they lie 0.04 Å from the crystal's. The coordination there is 4.9. So it keeps its phase.", "energies": {"about": "The film's energy over that of its crystal and the gases, for the area of its two faces, so it's their mean. The cell takes up 4 HF and gives off 2 H2O, as free molecules at 0 K.", "surface_energy_J_per_m2": {"r²SCAN+rVV10": 0.696, "r²SCAN": 0.5, "PBEsol": 0.494, "LDA": 0.554, "one-shot HSE06": 0.417, "spread_as_percent_of_the_main_value": 40}, "the_compound's_usual_phase": "β (C2/m)", "the_film's_energy_over_that_phase's_crystal_and_the_gases_meV_per_cation": {"r²SCAN+rVV10": 134.8, "r²SCAN": 96.9, "PBEsol": 95.7, "LDA": 107.3, "one-shot HSE06": 80.7}, "coverage": "2.68 × (O replaced by 2 F) per nm²", "energy_of_the_change_from_the_bare_film_eV": {"for": "each (O replaced by 2 F)", "r²SCAN+rVV10": -2.087, "r²SCAN": -1.999, "PBEsol": -1.714, "LDA": -2.078, "one-shot HSE06": -1.748, "methods_agree_on_the_sign": "yes"}}, "r²SCAN+rVV10_stress": {"about": "The film's stress beyond its crystal's, as the mean of its two faces. It's positive where a face would shrink, and x is along the cell's first axis.", "surface_stress_N_per_m": {"xx": -2.79, "yy": -0.33, "xy": -0.18}}, "levels_eV": {"the_top's_vacuum_over_the_bottom's": {"r²SCAN+rVV10": 0.0, "r²SCAN": 0.0, "PBEsol": 0.0, "LDA": 0.0}, "about_the_edges": "Against the vacuum beside each face. The film's own edges are its last filled and first empty levels, wherever in the film they lie. The crystal's edges are those of the bulk, placed by the mean potential at the middle layers' cations, so they leave out surface states and confinement.", "the_film's_own_edges": {"r²SCAN+rVV10": {"top": {"ionisation_energy": 7.79, "electron_affinity": 5.59}, "bottom": {"ionisation_energy": 7.79, "electron_affinity": 5.59}, "gap": 2.19}, "one-shot HSE06": {"top": {"ionisation_energy": 8.69, "electron_affinity": 5.27}, "bottom": {"ionisation_energy": 8.69, "electron_affinity": 5.27}, "gap": 3.42}}, "the_crystal's_edges": {"r²SCAN+rVV10": {"top": {"ionisation_energy": 8.75, "electron_affinity": 5.81}, "bottom": {"ionisation_energy": 8.75, "electron_affinity": 5.81}, "gap": 2.94}, "one-shot HSE06": {"top": {"ionisation_energy": 9.59, "electron_affinity": 5.47}, "bottom": {"ionisation_energy": 9.59, "electron_affinity": 5.47}, "gap": 4.12}}, "change_in_the_crystal's_ionisation_energy_from_the_bare_film_as_the_faces'_mean": {"r²SCAN+rVV10": 0.28, "one-shot HSE06": 0.27, "methods_agree_on_the_sign": "yes"}}, "r²SCAN+rVV10_structure": {"about": "Coordinations are Hoppe's effective ones, with their weighted bond lengths. An anion's charge is Bader's, with its hydrogens'. A face's anions are those down to 1.2 Å under its outer layer of cations.", "space_group_within_0.05_A": "P-1", "its_cut_leaves_two_like_faces": true, "the_crystal": {"coordination": 4.9, "bond_A": 1.931, "bader_charge_e": 1.95, "anions": ["8 O on 3 cations at 1.89 Å, -1.30 e", "4 O on 4 cations at 2.01 Å, -1.31 e"]}, "layers_of_cations_from_the_top": {"coordination": [4.4, 4.9, 4.9, 4.9, 4.9, 4.4], "bond_A": [1.876, 1.921, 1.929, 1.929, 1.921, 1.876], "bader_charge_e": [1.96, 1.96, 1.95, 1.95, 1.96, 1.96]}, "spacings_between_them_A": [2.932, 2.692, 2.926, 2.692, 2.931], "their_changes_from_the_crystal's_percent": [0.0, -0.8, -0.2, -0.8, 0.0], "each_face's_anions_and_any_foreign_ones_inside": {"top": ["2 F on 2 cations at 1.93 Å, -0.74 e", "1 O on 2 cations at 1.79 Å, -1.21 e", "4 O on 3 cations at 1.88 Å, -1.29 e"], "bottom": ["2 F on 2 cations at 1.93 Å, -0.74 e", "1 O on 2 cations at 1.79 Å, -1.21 e", "4 O on 3 cations at 1.88 Å, -1.29 e"]}, "cell_A": [[6.084, 0.0, 0.0], [1.521, 6.123, 0.0], [0.0, 0.0, 31.2]], "fractional_positions": {"F": "0.6857 0.3684 0.7752; 0.9984 0.0378 0.7512; 0.3240 0.6741 0.2488; 0.6365 0.3435 0.2248", "O": "0.4594 0.0542 0.7584; 0.3462 0.6342 0.7337; 0.8381 0.6516 0.7320; 0.1697 0.3102 0.7008; 0.6813 0.2747 0.6946; 0.5292 0.8755 0.6638; 0.0328 0.8821 0.6623; 0.8704 0.5233 0.6330; 0.3657 0.5217 0.6329; 0.2162 0.1371 0.6021; 0.7155 0.1353 0.6009; 0.5486 0.8026 0.5795; 0.0494 0.8036 0.5792; 0.8948 0.4187 0.5464; 0.3956 0.4194 0.5462; 0.2377 0.0501 0.5192; 0.7377 0.0473 0.5191; 0.5841 0.6647 0.4809; 0.0841 0.6621 0.4808; 0.9261 0.2927 0.4538; 0.4270 0.2934 0.4536; 0.2725 0.9084 0.4208; 0.7733 0.9095 0.4205; 0.6065 0.5768 0.3991; 0.1058 0.5749 0.3979; 0.9566 0.1903 0.3671; 0.4517 0.1888 0.3670; 0.2894 0.8299 0.3376; 0.7930 0.8366 0.3362; 0.6410 0.4373 0.3054; 0.1526 0.4019 0.2992; 0.4842 0.0603 0.2680; 0.9760 0.0777 0.2663; 0.8628 0.6578 0.2416", "Ga": "0.4401 0.3180 0.7349; 0.8994 0.3380 0.7311; 0.5424 0.8225 0.7243; 0.0615 0.7859 0.7182; 0.1587 0.3595 0.6425; 0.6571 0.3660 0.6392; 0.7892 0.8356 0.6260; 0.2942 0.8332 0.6249; 0.4734 0.1064 0.5561; 0.9734 0.1052 0.5561; 0.1038 0.5838 0.5378; 0.6041 0.5845 0.5375; 0.7176 0.1275 0.4625; 0.2180 0.1283 0.4622; 0.3484 0.6070 0.4439; 0.8484 0.6057 0.4439; 0.0280 0.8788 0.3750; 0.5329 0.8764 0.3739; 0.6652 0.3460 0.3608; 0.1635 0.3525 0.3574; 0.2607 0.9260 0.2818; 0.7799 0.8895 0.2757; 0.4230 0.3739 0.2689; 0.8821 0.3940 0.2651"}}, "notes_on_the_results": {"doubts": ["It lies on another cut of the crystal than the one that breaks the fewest bonds, on which it ended higher or left its phase. Like films may lie on either cut, and a difference between them can be mainly due to that."]}, "run_times": ["a crystal's r²SCAN+rVV10 relaxation in VASP, with steps from PET-MAD (10 atoms): 616 s on 16 vCPUs (AMD EPYC).", "a search of the faces with the learned potential PET-MAD, 7 runs (30 to 62 atoms): 74 to 205 s each on 16 vCPUs (AMD EPYC, Intel Xeon).", "a film's r²SCAN+rVV10 relaxation in VASP, with steps from PET-MAD, 4 runs (30 atoms): 316 to 774 s each on 16 vCPUs (AMD EPYC, Intel Xeon).", "a film's r²SCAN+rVV10 relaxation in VASP, with steps from PET-MAD, 3 runs (62 atoms): 377 to 1,077 s each on 32 vCPUs (AMD EPYC).", "relaxations with the learned potential PET-MAD, 6 runs (30 to 62 atoms): 16 to 70 s each on 8 vCPUs (AMD EPYC, Intel Xeon).", "a film's single points in VASP, in r²SCAN+rVV10, r²SCAN, PBEsol and the LDA, with Bader's charges by critic2 (62 atoms): 765 s on 32 vCPUs (AMD EPYC).", "a film's one-shot HSE06 single point in VASP, after one in r²SCAN+rVV10 (62 atoms): 1,138 s on 32 vCPUs (AMD EPYC).", "a crystal's single points in VASP, in r²SCAN+rVV10, r²SCAN, PBEsol and the LDA, with Bader's charges by critic2, 2 runs (10 to 20 atoms): 281 to 655 s each on 16 vCPUs (AMD EPYC, Intel Xeon).", "a crystal's one-shot HSE06 single point in VASP, after one in r²SCAN+rVV10, 3 runs (10 to 20 atoms): 401 to 800 s each on 16 vCPUs (AMD EPYC).", "a film's single points in VASP, in r²SCAN+rVV10, r²SCAN, PBEsol and the LDA, with Bader's charges by critic2 (30 atoms): 1,220 s on 16 vCPUs (Intel Xeon).", "a film's one-shot HSE06 single point in VASP, after one in r²SCAN+rVV10 (30 atoms): 635 s on 16 vCPUs (AMD EPYC).", "a crystal's single points in VASP, in r²SCAN+rVV10, r²SCAN, PBEsol and the LDA, with Bader's charges by critic2 (10 atoms): 252 s on 8 vCPUs (AMD EPYC).", "a molecule's r²SCAN+rVV10 relaxation in VASP, and its single points in the other functionals, 2 runs (2 to 3 atoms): 457 to 496 s each on 16 vCPUs (AMD EPYC)."]}